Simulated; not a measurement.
{"material": "amorphous SiO₂/largely crystalline HfO₂ with an oxide layer of 50% Po and 50% Y, at 3.6×10¹⁴ cations/cm²", "family": "thinner and thicker dipole layers between amorphous silica and largely crystalline hafnia", "design": {"dopant": "Y", "codopant": "Po", "share": 50, "cations": 4}, "added_cations_1e14_per_cm2": {"Po": 1.81, "Y": 1.81}, "method": "Learned potentials made this structure. NEP89 quenched the two films, and PET-MAD relaxed them, and then, with every mass set to 25 u, melted the middle of the stack at 5000 K, held it at 3200 K for 4.5 ps, cooled it to 1400 K in 9 ps and then to 100 K, and relaxed it. r²SCAN at 500 eV (PAW, Γ point, dipole correction) then relaxed it for up to 12 steps, towards 0.12 eV/Å. Atoms tagged 0 stayed where the potentials put them, and those tagged 2 moved as one body. The undoped stacks' and crystalline oxides' values were calculated beforehand in the DFT code, with the same PAW files. A threshold shift is the vacuum step of a blank, which is the same stack with a layer of HfO₂, less this stack's. The blank's layer has as many cations as this one. What HSE06 adds to the blank is taken from a blank with eight. No cell was tested for whether bonds still join the silica to the hafnia.", "check_against_measurements": "At this dose the method failed its check. With La, Al and Y, mean shifts from the blank were 0.165 V off, where predicting no shift gives 0.166, though the three came out in the measured order. From the stack with no layer, which wasn't the check's zero, they were 0.05 V off. The measured values were interpolated or scaled from other doses, and the other elements and quantities are unchecked at this one. No measured shift was compared for Po. Measured with Y alone, in other stacks: −0.14 V for 0.1 nm of its oxide, and −0.22 V for 0.7 nm (Zheng et al., IEEE Transactions on Electron Devices, 2022).", "limits": "There is no silicon channel, gate metal or fixed charge, and the layer was put at the interface by hand. The potentials have no explicit long-range electrostatics. PET-MAD's energies favour large dipoles more than r²SCAN's do, so it probably exaggerates differences between layers. The slab's free faces can set its gap. The melt's height is fixed by an assumed volume for each oxide, which the added thickness mostly repeats.", "note": "This is one small glass. Its step scatters from glass to glass by 0.6 to 1.2 V, depending on the layer, so only the mean of many is a prediction. A state's shares are as the DFT code divides it among the atoms, and another division would give other shares.", "zero_of_the_shifts": "The blank only adds HfO₂ to HfO₂, which should shift nothing, yet its vacuum step lies 0.21 ± 0.05 V from that of the stack with no layer, for an unknown cause. So the zero of these shifts is unsure by about that much, and those from the blank were mostly more negative than the measured ones.", "threshold_shift_of_all_cells_V": {"mean": -0.517, "standard_error": 0.073, "cells": 127, "mean_from_the_stack_with_no_layer": -0.297}, "left_out_of_the_mean_because": "the gap was under 0.2 eV", "r2SCAN": {"vacuum_step_hafnia_less_silica_eV": 0.033, "slab_gap_eV": 0.153, "highest_filled_state_shares": {"O": 0.95, "Si": 0.0, "Hf": 0.04, "Po": 0.0, "Y": 0.0}, "lowest_empty_state_shares": {"O": 0.46, "Si": 0.01, "Hf": 0.02, "Po": 0.52, "Y": 0.0}, "threshold_shift_V": -1.019, "largest_force_left_eV_per_angstrom": 0.085, "dopants": {"Po": {"effective_coordination_number": 3.09, "oxygen_bond_angstrom": 2.062, "share_of_its_oxygens_on_Si": 0.5, "share_of_its_oxygens_on_Hf": 0.67}, "Y": {"effective_coordination_number": 4.1, "oxygen_bond_angstrom": 2.205, "share_of_its_oxygens_on_Si": 0.6, "share_of_its_oxygens_on_Hf": 0.5}}, "Si_O_Si_bridges": 42, "oxygens_on_one_Si": 12, "O_O_bonds": 0}, "structure_from_the_learned_potentials": {"cell_angstrom": [10.5, 10.5, 28.0], "elements": "O O Si O O O O O O Si Si O Si Si Si O O O Si O O O Si O O O Si Si O O Si O O O Si O Si O O Si O O O O O Si O Si O Si Si O O Si Si Si O O O O O Si O O O O Si Si O O O O Hf Hf O Hf O O Hf O Hf O O Hf Hf O Hf O Hf O O O O O O Hf O O O O O Hf O Hf O O Hf Hf O O Hf O O O O O O O O O Hf O O O O Hf O O Hf Hf Hf O O Hf O Hf Hf O O O O O Hf O Po O O O O Po O O Y O Y", "tags": "10000100011111010100010000011110100100011101110110011100100100010010101011121212111122212122221111112211112121212221212212112212111122222222112211111111111", "positions_angstrom": [[5.205, 4.328, 10.127], [2.27, 1.735, 8.401], [4.449, 5.534, 6.203], [8.019, 7.15, 5.21], [8.524, 3.012, 6.435], [2.56, 5.114, 10.279], [5.318, 6.712, 5.462], [0.569, 9.319, 8.651], [6.514, 10.289, 7.701], [2.828, 0.772, 9.626], [4.583, 1.336, 14.604], [5.83, 8.535, 9.758], [10.242, 2.481, 12.591], [0.914, 10.247, 11.971], [6.81, 8.898, 8.518], [8.61, 2.26, 12.865], [5.598, 1.404, 5.838], [8.344, 9.02, 9.152], [6.651, 0.181, 6.103], [6.735, 7.722, 7.408], [9.37, 0.597, 7.854], [3.965, 1.47, 13.104], [8.494, 4.187, 7.548], [1.124, 5.967, 8.326], [9.398, 8.479, 6.901], [2.342, 7.92, 7.179], [1.857, 1.486, 6.813], [9.576, 3.867, 10.195], [3.983, 1.569, 10.484], [2.712, 3.534, 14.974], [5.331, 9.139, 15.264], [7.057, 4.287, 8.248], [4.604, 6.504, 11.218], [2.818, 5.676, 6.109], [5.484, 4.293, 8.593], [3.372, 1.058, 15.662], [4.62, 2.615, 6.336], [8.17, 0.663, 5.666], [8.886, 5.684, 7.131], [5.693, 7.819, 11.261], [1.993, 9.567, 13.05], [7.175, 7.382, 11.691], [1.88, 10.378, 6.581], [5.604, 0.059, 14.557], [10.422, 2.737, 10.989], [1.235, 6.014, 9.974], [4.791, 5.529, 7.798], [4.015, 5.021, 10.975], [4.822, 8.739, 12.288], [1.972, 9.331, 7.814], [1.638, 6.504, 6.86], [8.131, 3.964, 10.954], [0.532, 1.084, 12.939], [7.459, 3.389, 12.353], [9.27, 1.555, 6.531], [6.573, 7.714, 5.788], [1.185, 7.295, 10.926], [0.367, 1.914, 6.254], [4.869, 4.063, 5.603], [3.854, 3.846, 12.09], [4.868, 2.918, 7.937], [9.285, 6.987, 6.249], [3.149, 9.836, 8.806], [4.926, 9.469, 16.81], [9.59, 3.572, 8.576], [6.321, 9.27, 5.316], [4.5, 2.341, 11.854], [9.541, 9.507, 8.157], [1.683, 0.36, 10.701], [3.066, 2.214, 6.016], [10.263, 5.338, 10.441], [0.346, 6.641, 5.858], [4.958, 5.211, 18.37], [8.367, 6.828, 18.428], [10.164, 0.428, 19.168], [3.135, 0.723, 21.252], [6.513, 0.346, 19.157], [8.384, 9.814, 20.774], [5.215, 9.213, 18.796], [6.633, 7.409, 22.787], [0.868, 3.69, 15.403], [3.104, 8.791, 18.676], [10.264, 9.166, 15.454], [4.479, 4.41, 15.421], [10.134, 5.97, 21.264], [3.13, 4.596, 22.737], [8.388, 3.306, 22.36], [5.494, 2.612, 14.991], [4.886, 8.557, 22.358], [4.946, 7.224, 18.008], [1.386, 7.086, 20.971], [4.883, 1.841, 20.967], [4.885, 7.088, 20.969], [3.132, 9.846, 22.72], [9.014, 6.792, 13.926], [8.375, 10.128, 18.658], [10.103, 5.855, 19.067], [3.283, 0.889, 19.152], [10.094, 9.397, 11.81], [8.446, 6.612, 16.48], [10.133, 7.408, 22.786], [3.134, 5.969, 21.264], [9.676, 8.514, 18.448], [1.334, 5.346, 18.192], [3.777, 8.488, 14.936], [1.55, 0.176, 17.212], [6.634, 5.973, 21.261], [2.949, 1.904, 17.572], [10.138, 2.156, 22.78], [1.484, 3.356, 17.541], [8.384, 8.56, 22.358], [6.142, 5.136, 16.442], [8.389, 4.565, 20.781], [1.388, 1.84, 20.962], [1.38, 9.812, 20.773], [8.041, 0.616, 16.912], [6.637, 9.852, 22.73], [5.054, 5.822, 14.181], [4.89, 9.813, 20.774], [10.139, 4.598, 22.738], [1.094, 9.407, 18.649], [3.134, 2.153, 22.787], [7.127, 8.445, 18.634], [3.364, 5.678, 16.668], [4.88, 4.562, 20.781], [4.884, 3.305, 22.362], [0.231, 3.706, 13.481], [6.635, 4.599, 22.732], [7.027, 6.155, 14.825], [3.32, 7.677, 16.942], [10.272, 7.233, 15.445], [3.08, 5.696, 19.162], [8.383, 7.089, 20.969], [10.136, 0.721, 21.254], [6.634, 2.159, 22.783], [1.385, 8.556, 22.358], [6.634, 0.723, 21.255], [3.137, 7.406, 22.79], [10.134, 9.85, 22.729], [8.386, 1.84, 20.967], [6.463, 8.064, 15.017], [6.772, 5.743, 19.138], [1.387, 3.305, 22.36], [1.385, 4.561, 20.778], [8.12, 1.93, 15.466], [6.129, 2.521, 11.971], [1.507, 7.086, 14.417], [7.365, 4.465, 13.535], [4.371, 3.376, 17.554], [3.013, 7.707, 13.08], [0.354, 5.341, 16.299], [10.225, 1.947, 15.529], [1.161, 0.129, 15.093], [1.345, 7.46, 17.422], [9.345, 7.392, 11.849]]}, "structure_after_r2SCAN": {"cell_angstrom": [10.5, 10.5, 28.0], "elements": "O O Si O O O O O O Si Si O Si Si Si O O O Si O O O Si O O O Si Si O O Si O O O Si O Si O O Si O O O O O Si O Si O Si Si O O Si Si Si O O O O O Si O O O O Si Si O O O O Hf Hf O Hf O O Hf O Hf O O Hf Hf O Hf O Hf O O O O O O Hf O O O O O Hf O Hf O O Hf Hf O O Hf O O O O O O O O O Hf O O O O Hf O O Hf Hf Hf O O Hf O Hf Hf O O O O O Hf O Po O O O O Po O O Y O Y", "tags": "10000100011111010100010000011110100100011101110110011100100100010010101011121212111122212122221111112211112121212221212212112212111122222222112211111111111", "positions_angstrom": [[5.244, 4.325, 10.129], [2.27, 1.735, 8.401], [4.449, 5.534, 6.203], [8.019, 7.15, 5.21], [8.524, 3.012, 6.435], [2.572, 5.045, 10.254], [5.318, 6.712, 5.462], [0.569, 9.319, 8.651], [6.514, 10.289, 7.701], [2.84, 0.771, 9.598], [4.637, 1.24, 14.412], [5.813, 8.525, 9.724], [10.189, 2.401, 12.542], [0.901, 10.221, 11.889], [6.81, 8.898, 8.518], [8.555, 2.148, 12.848], [5.598, 1.404, 5.838], [8.343, 9.012, 9.148], [6.651, 0.181, 6.103], [6.735, 7.722, 7.408], [9.37, 0.597, 7.854], [3.975, 1.377, 12.938], [8.494, 4.187, 7.548], [1.124, 5.967, 8.326], [9.398, 8.479, 6.901], [2.342, 7.92, 7.179], [1.857, 1.486, 6.813], [9.591, 3.833, 10.184], [4.03, 1.574, 10.368], [2.772, 3.478, 14.681], [5.39, 9.086, 15.067], [7.057, 4.287, 8.248], [4.566, 6.493, 11.145], [2.818, 5.676, 6.109], [5.484, 4.293, 8.593], [3.43, 0.981, 15.46], [4.62, 2.615, 6.336], [8.17, 0.663, 5.666], [8.886, 5.684, 7.131], [5.68, 7.787, 11.206], [1.957, 9.517, 12.956], [7.15, 7.297, 11.613], [1.88, 10.378, 6.581], [5.672, -0.013, 14.328], [10.375, 2.641, 10.943], [1.265, 5.97, 9.964], [4.791, 5.529, 7.798], [4.026, 4.989, 10.954], [4.818, 8.718, 12.206], [1.972, 9.331, 7.814], [1.638, 6.504, 6.86], [8.146, 3.926, 10.924], [0.477, 1.017, 12.895], [7.452, 3.316, 12.282], [9.27, 1.555, 6.531], [6.573, 7.714, 5.788], [1.242, 7.261, 10.898], [0.367, 1.914, 6.254], [4.869, 4.063, 5.603], [3.89, 3.803, 12.058], [4.868, 2.918, 7.937], [9.285, 6.987, 6.249], [3.149, 9.836, 8.806], [5.022, 9.444, 16.603], [9.59, 3.572, 8.576], [6.321, 9.27, 5.316], [4.521, 2.303, 11.749], [9.541, 9.507, 8.157], [1.701, 0.403, 10.681], [3.066, 2.214, 6.016], [10.308, 5.282, 10.445], [0.346, 6.641, 5.858], [5.057, 5.099, 18.145], [8.458, 6.723, 18.253], [10.239, 0.318, 18.874], [3.244, 0.619, 20.978], [6.631, 0.254, 18.864], [8.494, 9.71, 20.499], [5.302, 9.092, 18.556], [6.743, 7.305, 22.512], [0.969, 3.622, 15.262], [3.2, 8.662, 18.43], [10.285, 9.083, 15.341], [4.517, 4.347, 15.185], [10.244, 5.866, 20.989], [3.24, 4.492, 22.463], [8.497, 3.202, 22.086], [5.573, 2.513, 14.779], [4.995, 8.453, 22.083], [5.05, 7.105, 17.693], [1.495, 6.982, 20.697], [4.992, 1.737, 20.692], [4.994, 6.984, 20.694], [3.242, 9.743, 22.446], [9.075, 6.742, 13.766], [8.461, 10.013, 18.39], [10.199, 5.751, 18.82], [3.457, 0.758, 18.887], [10.088, 9.385, 11.645], [8.507, 6.488, 16.291], [10.242, 7.304, 22.512], [3.244, 5.866, 20.989], [9.762, 8.397, 18.203], [1.436, 5.224, 18.013], [3.838, 8.43, 14.766], [1.649, 0.07, 17.026], [6.743, 5.869, 20.986], [3.06, 1.788, 17.363], [10.248, 2.052, 22.506], [1.577, 3.236, 17.304], [8.494, 8.456, 22.084], [6.241, 4.972, 16.202], [8.499, 4.461, 20.506], [1.498, 1.736, 20.687], [1.489, 9.708, 20.499], [7.957, 0.553, 16.52], [6.746, 9.748, 22.455], [5.098, 5.81, 14.008], [4.999, 9.709, 20.5], [10.249, 4.494, 22.463], [1.18, 9.26, 18.434], [3.244, 2.049, 22.512], [7.218, 8.34, 18.394], [3.395, 5.562, 16.417], [4.99, 4.458, 20.507], [4.993, 3.202, 22.087], [0.165, 3.651, 13.392], [6.744, 4.495, 22.457], [7.086, 6.12, 14.666], [3.383, 7.56, 16.715], [10.326, 7.147, 15.322], [3.193, 5.627, 18.898], [8.492, 6.985, 20.695], [10.246, 0.617, 20.979], [6.744, 2.055, 22.508], [1.494, 8.452, 22.084], [6.744, 0.619, 20.98], [3.246, 7.302, 22.515], [10.243, 9.746, 22.454], [8.495, 1.736, 20.692], [6.542, 8.028, 14.837], [6.866, 5.624, 18.871], [1.497, 3.201, 22.085], [1.494, 4.457, 20.504], [8.08, 2.134, 15.438], [6.145, 2.459, 11.854], [1.562, 7.036, 14.284], [7.39, 4.368, 13.477], [4.44, 3.284, 17.302], [3.005, 7.687, 12.942], [0.421, 5.25, 16.118], [10.136, 1.966, 15.454], [1.138, 0.061, 14.978], [1.415, 7.344, 17.22], [9.324, 7.388, 11.73]]}, "run_times": ["melt and quench of 2 cells with the learned potential PET-MAD, 64 runs (155 atoms): 2,011 to 4,575 s each on 4 vCPUs (AMD EPYC, Intel Xeon).", "r²SCAN relaxation, 128 runs (155 atoms): 317 to 1,698 s each on 16 vCPUs (AMD EPYC, Intel Xeon).", "HSE06 single point, 4 runs (155 atoms): 602 to 861 s each on 16 vCPUs (AMD EPYC)."]}